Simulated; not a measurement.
{"formula": "NiSbF", "space_group": "Pmmn", "property": "lattice thermal conductivity", "of": {"temperature_K": 300}, "method": {"name": "harmonic phonons by finite displacements in r²SCAN", "program": "Our DFT code for the forces and phonopy 4.13 for the interpolation, with our own scripts for the force constants and sums", "known_error": "In our tests of r²SCAN, 11 of 136 crystals with a measured structure had an imaginary mode, and in 7 crystals whose lowest mode was at 20i to 73i cm⁻¹, VASP's lay within 9 cm⁻¹ of it."}, "notes": ["The electrons are smeared by 0.15 eV, which weakens any anomaly that comes from the Fermi surface.", "The k-points can move a metal's low modes far: in our tests a denser mesh raised one by half in one metal, and made a large imaginary one real in another.", "The spectrum is that of this magnetic state, and weak moments that the real metal lacks could hide an instability.", "Wavevectors q are in the reciprocal axes of the conventional cell.", "The values leave out spin–orbit coupling.", "The remaining notes are on the crystal's structure and ground state.", "Without a U, r²SCAN can turn an insulating oxide or halide with moments into a metal."], "caution": "Some of these results are doubtful; see the notes after them.", "structure": {"origin_choice": 2, "cell": {"a": 3.136, "b": 4.179, "c": 6.724}, "sites": [["Ni", "2a", 0.25, 0.25, 0.2108], ["Sb", "2a", 0.25, 0.25, 0.8141], ["F", "2a", 0.25, 0.25, 0.4994]], "relaxed_in": "r²SCAN", "starting_structure": "a calculated one from the Open Quantum Materials Database"}, "values": {"conductivity_W_per_m_K": null}, "ground_state": {"method": "r²SCAN", "program": "our DFT code", "energy_above_hull_meV_per_atom": 410, "magnetic_order": "ferromagnetic", "kind_of_order_is_decided_in_this_method": false}, "notes_on_the_results": {"notes": ["No conductivity was calculated, since the Boltzmann equation needs every phonon to be real.", "There are imaginary modes at 2 of the 9 wavevectors that were calculated. The lowest calculated mode is 38i cm⁻¹ at q = (1/2, 1/2, 0). It has 54% of its kinetic energy on Ni and 40% on Sb. Ni moves furthest. So in r²SCAN the crystal would distort at 0 K, but that functional can invent such a mode in a magnetic metal. In our test it gave a stable ferromagnet (hcp Co) a mode of about 250i cm⁻¹ in two codes, where PBEsol has a real one at 266 cm⁻¹.", "The remaining notes are on the crystal's structure and ground state.", "The crystal's relaxation began in space group Pmn2_1 with 6 atoms in the primitive cell, and ended within 0.03 Å of the higher symmetry of space group Pmmn.", "The magnetic order is undecided, since the lowest states are too close to rank with confidence. DFT often gives a metal weak moments that the real one lacks, so this one's may not be real."]}, "run_times": {"this_property": ["Our DFT code, r²SCAN single point (6 atoms, 960 k-points, spin-polarised): 54 s on 4 vCPUs (AMD EPYC).", "Our DFT code, r²SCAN single point, 46 runs (spin-polarised): from 33 s (6 atoms, 960 k-points) to 4.0 min (12 atoms, 1,280 k-points) on 16 vCPUs (AMD EPYC), summing to 89 min.", "phonopy, phonon spectrum and thermal properties from given force constants (6 atoms): 1 s on 4 vCPUs (AMD EPYC).", "phonopy, phonon density of states from given force constants (6 atoms): 1 s on 4 vCPUs (AMD EPYC).", "Together these used 24 vCPU-hours."]}}